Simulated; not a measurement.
{"formula": "Ca2MgSnN", "space_group": "P4/mmm", "property": "orbital make-up of the electronic states", "method": {"name": "r²SCAN, with Löwdin's projections of the states", "program": "our DFT code", "known_error": "In our tests on 61 crystals, our DFT code and VASP agreed within 0.05 eV on a centre and 1 point on a share nine times in ten, but another choice of orbitals often changes a share by 10 to 60% of itself, and typically moves a centre by 0.1 eV, or by 0.3 for an early metal's d and 0.7 for a metal's p."}, "notes": ["Our DFT code projects the states on free atoms' orbitals, made orthogonal by Löwdin's method, and our own script averages over energy, so counts and shares are approximate.", "A shell's centre is the mean energy of the middle 80% of its filled states, over all its element's atoms, and its marks are the means around their 10% and 90% points. Its count includes its share of the bonds, so a formally empty shell has one too.", "What a shell has below the lowest energy that is counted, as in the 2s bands of N, O and F, is left out, so its count can be short.", "Energies are from the Fermi level, and states are counted down to −12 eV, or −17 for Sn 5s. A shell may have gaps between its marks, so its centre is a mean and needn't be a level. Weight in a distant band can pull a mark far out, and the centre too.", "Densities of states are of both spins, and are converged to about 5%, except beside narrow peaks and in dips. Those at the Fermi level are averaged over about 0.1 eV, so beside a steep edge they take in its tail.", "The rest of the states lies in shells that aren't named, such as most elements' outer s, or in no orbital, as between the atoms. Most metals' empty p shells aren't projected on, so their neighbours' counts and shares take in part of that weight.", "The empty d shell of Ca is projected on for the shares, and not for the counts.", "The d shell of Ca is wide enough to take in part of the neighbours' states, so its weight at the Fermi level can be too high.", "These states are calculated without spin–orbit coupling, which would split Sn 5p."], "structure": {"cell": {"a": 5.035, "c": 4.16}, "sites": [["Ca", "2e", 0, 0.5, 0.5], ["Mg", "1a", 0, 0, 0], ["Sn", "1c", 0.5, 0.5, 0], ["N", "1b", 0, 0, 0.5]], "relaxed_in": "r²SCAN", "starting_structure": "a calculated one from the Alexandria database"}, "values": {"filled_shells": {"Sn 5s": {"electrons_per_atom": 1.7, "centre_eV": -6.73, "lower_mark_eV": -7.2, "upper_mark_eV": -4.8}, "Sn 5p": {"electrons_per_atom": 4.0, "centre_eV": -1.08, "lower_mark_eV": -2.8, "upper_mark_eV": -0.2}, "N 2p": {"electrons_per_atom": 4.9, "centre_eV": -1.91, "lower_mark_eV": -3.3, "upper_mark_eV": -0.7}}, "states_at_the_fermi_level_per_eV_per_atom": 0.34, "mean_states_per_eV_per_atom_in_ranges_from_the_fermi_level": {"−1.5 to 0 eV": 0.7, "−0.3 to 0 eV": 0.71, "0 to 0.3 eV": 0.23, "0 to 1.5 eV": 0.13}, "shares_at_the_fermi_level_percent": {"Sn 5p": 53, "Ca 3d": 25, "N 2p": 17, "Sn 5s": 1, "the rest": 4}, "states_at_the_fermi_level_per_eV_per_atom_of_its_element": {"Ca 3d": 0.21, "Sn 5s": 0.01, "Sn 5p": 0.91, "N 2p": 0.29}}, "ground_state": {"method": "r²SCAN", "program": "our DFT code", "energy_above_hull_meV_per_atom": 81, "magnetic_order": "none"}, "notes_on_the_results": {"notes": ["Within 1.5 eV of the Fermi level the density of states, per eV and atom and averaged over about 0.1 eV, is highest (0.92) at −1.20 eV. It stays above half of that from −2.68 to −0.08 eV, which reaches beyond those 1.5 eV. Within 1.5 eV of the Fermi level it is lowest (0.014) at the upper end of that range."]}, "run_times": {"this_property": ["Our DFT code, r²SCAN single point with density of states, 2 runs (5 atoms, 441 k-points, 2,704-point k-mesh for the density of states): 16 to 17 s each on 4 vCPUs (AMD EPYC).", "Of these, the runs added for the analysis of the shells (methods run: r²SCAN) used 64 vCPU-seconds.", "Of these, the runs added for the analysis of the Fermi level (methods run: r²SCAN) used 68 vCPU-seconds.", "A calculation may also rest on runs that weren't added for it."]}}